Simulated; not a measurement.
{"formula": "CuSbAsO6", "space_group": "C2/c", "property": "dielectric response", "method": {"name": "r²SCAN finite displacements for the vibrations and the Born charges, by forces and Berry phases, and HSE06 perturbation theory for the electronic permittivity, at 0 K, in its magnetic order and averaged over that order's domains", "program": "dft", "known_error": "In our tests of this method on magnetic insulators in which HSE06 gave a value, most of them with a U, the electronic permittivity was typically 5% from the measured one (12 crystals, whose mean errors reached 10%), and the static one typically 7% (15, many measured at room temperature, whose mean errors reached 21%)."}, "notes": ["Perturbation theory here doesn't take r²SCAN with spin, so the electronic permittivity is HSE06's, on the same structure.", "The indices and the reflectance, at normal incidence, hold well below the gap and above the vibrations, and the polarisability is by Clausius and Mossotti's relation. A single permittivity is a mean over directions, and the single index and the reflectance follow from the mean electronic permittivity. The principal indices are listed lowest first, and the birefringence is their spread.", "Tensors have x along a and y in the plane of a and b, and a Born tensor is that of the atom at its site's listed position, with a row for each direction of the field. An element's sites are numbered in the structure's order.", "The listed frequencies are harmonic, at Γ and transverse, with each degenerate set given once. Stability away from Γ wasn't calculated.", "The values leave out spin–orbit coupling.", "The remaining notes are on the crystal's structure and ground state.", "r²SCAN can choose the wrong magnetic order, or give one to a crystal that really has none."], "caution": "Some of these results are doubtful; see the notes after them.", "structure": {"cell": {"a": 4.913, "b": 8.832, "c": 9.001, "beta": 90.98}, "sites": [["Cu", "4a", 0, 0, 0], ["Sb", "4e", 0, 0.3048, 0.25], ["As", "4e", 0, 0.6349, 0.25], ["O", "8f", 0.1507, 0.482, 0.3631], ["O", "8f", 0.1675, 0.2213, 0.862], ["O", "8f", 0.1917, 0.1447, 0.37]], "relaxed_in": "r²SCAN", "starting_structure": "a calculated one from the Alexandria database"}, "values": {"static_permittivity": 10.7, "electronic_permittivity": 3.96, "ionic_permittivity": 6.75, "refractive_index": 1.99, "principal_refractive_indices": [1.898, 2.019, 2.047], "birefringence": 0.149, "reflectance_below_the_gap": 0.11, "electronic_polarisability_Å3_per_formula_unit": 11.6, "static_permittivity_tensor": [[11.7, 0, 0.68], [0, 10.9, 0], [0.68, 0, 9.51]], "electronic_permittivity_tensor": [[4.19, 0, 0.05], [0, 4.08, 0], [0.05, 0, 3.61]], "born_charges_e": [{"site": "Cu", "mean": 2.41, "tensor": [[2.45, -0.31, 0.1], [-0.39, 2.13, -0.03], [0.13, 0.22, 2.65]]}, {"site": "Sb", "mean": 4.6, "tensor": [[4.72, 0, 0.11], [0, 5.5, 0], [0.53, 0, 3.6]]}, {"site": "As", "mean": 4.55, "tensor": [[5.43, 0, 0.07], [0, 4.63, 0], [-0.65, 0, 3.6]]}, {"site": "O1", "mean": -1.96, "tensor": [[-1.88, -0.03, -0.65], [0.01, -2.33, -0.02], [-0.64, -0.01, -1.66]]}, {"site": "O2", "mean": -1.89, "tensor": [[-2.17, 0.39, 0.05], [0.37, -1.99, 0.41], [0.13, 0.38, -1.5]]}, {"site": "O3", "mean": -1.94, "tensor": [[-2.25, 0.12, 0.45], [0.1, -1.81, 0.42], [0.5, 0.56, -1.77]]}], "infrared_active_frequencies_cm-1": [113, 122, 153, 165, 171, 214, 231, 241, 265, 309, 331, 351, 368, 384, 389, 512, 513, 534, 552, 565, 592, 606, 644, 671, 698, 707, 719], "permittivity_that_each_adds": [0.39, 0.31, 0.2, 0.08, 0.79, 0.37, 0.01, 0.08, 0.08, 0.04, 0.78, 0.68, 0.31, 0.25, 0.0, 0.5, 0.0, 0.36, 0.72, 0.53, 0.13, 0.04, 0.08, 0.0, 0.01, 0.01, 0.01], "other_optical_frequencies_cm-1": [51, 76, 127, 170, 277, 284, 323, 340, 356, 373, 391, 408, 490, 502, 538, 559, 581, 591, 621, 667, 689, 695, 707, 714], "highest_polar_longitudinal_frequency_cm-1": 752}, "ground_state": {"method": "r²SCAN", "program": "dft", "energy_above_hull_meV_per_atom": 62, "magnetic_order": "antiferromagnetic"}, "notes_on_the_results": {"notes": ["Of the 6.75 that the ions add to the mean permittivity, 0.79 comes from the vibration at 171 cm⁻¹ (kinetic energy 79% Cu), 0.78 from that at 331 cm⁻¹ (51% O and 43% Sb) and 0.72 from that at 552 cm⁻¹ (81% O and 17% As). The lowest vibration that adds 0.1 or more is at 113 cm⁻¹ (92% Cu), and adds 0.39. The polar vibrations' mean frequency, weighted by what each adds and taken over inverse squares, is 232 cm⁻¹.", "The lowest optical vibration's kinetic energy is 45% Sb, 32% O and 24% As, and the highest one's 95% O.", "Where the gap without exact exchange is narrow or closed, as it is here, HSE06's electronic permittivity can be far off.", "Whether it has a gap depends on its magnetic state, since it is a metal in at least one other that was tried.", "The structure's symmetry forbids piezoelectricity.", "For comparison, the crystal was relaxed again and calculated wholly in PBEsol, with a U of 7 eV on Cu. Its volume there is 0.3% larger. Its gap on the k-mesh is then 1.36 eV. That gives a mean electronic permittivity of 4.96 and a static one of 12.3, with the lowest vibration at 52 cm⁻¹. That relaxation, and any run in PBEsol with phonons or Berry phases, count in this record's times, but not in its values.", "The remaining notes are on the crystal's structure and ground state.", "The crystal's relaxation began in space group P-31c with 18 atoms in the primitive cell, and didn't keep that symmetry.", "Against the structure on which the magnetic orders were first compared, the lowest one's relaxation strains the crystal by up to 2.1% and shifts atoms by up to 0.33 Å.", "Without a U, the gap in r²SCAN of a compound with moments on an open d shell can be several times too narrow."]}, "run_times": {"this_property": ["r²SCAN finite-difference Γ-point phonons with their ground state (18 atoms, 120 k-points, spin-polarised): 40 min on 16 vCPUs (Intel Xeon).", "r²SCAN single point with Berry-phase polarisation, 55 runs (18 atoms, 256 k-points, spin-polarised): 42 s to 4.1 min each on 16 vCPUs (Intel Xeon), summing to 65 min.", "HSE06 single point (18 atoms, 48 k-points, spin-polarised): 2.4 min on 16 vCPUs (Intel Xeon).", "HSE06 DFPT permittivity and Born charges with their ground state (18 atoms, 48 k-points, further k-points of its own for the field's response, spin-polarised): 9.8 min on 32 vCPUs (Intel Xeon).", "PBEsol+U single point, 4 runs (spin-polarised): from 19 s (36 atoms, 24 k-points) to 51 s (36 atoms, 100 k-points) on 16 vCPUs (Intel Xeon), summing to 1.9 min.", "PBEsol+U search for the lowest filling of the orbitals (36 atoms, 9 k-points, spin-polarised, light settings): 95 s on 4 vCPUs (Intel Xeon).", "PBEsol+U relaxation (36 atoms, 24 k-points, spin-polarised, 9 steps): 84 s on 16 vCPUs (Intel Xeon).", "PBEsol+U single point with band energies, 3 runs (18 atoms, 180 k-points, spin-polarised): from 27 s (bands at 75 k-points) to 39 s (bands at 199 k-points) on 16 vCPUs (Intel Xeon), summing to 96 s.", "PBEsol+U DFPT Γ-point phonons, permittivity and Born charges with their ground state (18 atoms, 120 k-points, further k-points of its own for the field's response, spin-polarised): 4.3 min on 16 vCPUs (Intel Xeon).", "Together these used 37 vCPU-hours."]}}